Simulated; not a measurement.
{"formula": "Rb2UBr4F2", "space_group": "C2/m", "property": "band gap", "method": {"name": "HSE06, without phonons or spin–orbit coupling", "program": "dft", "known_error": "We have no test on such magnets, and in our tests on four magnetic dioxides of actinides HSE06 missed the measured gap by 0.3 eV on average."}, "notes": ["The least direct gap is taken within one spin.", "HSE06's band edges were sought on its k-mesh, at points where the ground state's bands lie at or near their edges, and where its own levels pointed to a narrower gap. So a place that symmetry doesn't fix is usually taken from those bands, and is only rough.", "Spin–orbit coupling, which is left out, splits a partly filled f shell, and may change this gap markedly.", "Coordinates of k are in the reciprocal axes of the conventional cell.", "The remaining notes are on the crystal's structure and ground state.", "The ground state's moments on uranium are the spins alone, without the orbital moments that spin–orbit coupling brings. The real moments on uranium, and their order, may be quite different, or they may vanish.", "r²SCAN+U can choose the wrong magnetic order, or give one to a crystal that really has none."], "caution": "The crystal's structure or ground state is in some doubt; see the notes after the results.", "values": {"band_gap_eV": 3.42, "gap_type": "indirect", "valence_top_at": "zone-boundary point k = (0, 0, 0.5)", "conduction_bottom_at": "near k = (0, 0.67, 0)", "least_direct_gap_eV": 3.47, "least_direct_gap_at": "zone-boundary point k = (0, 0, 0.5)", "band_gap_with_spin_orbit_eV": null, "sizes_of_the_largest_moments_within_atomic_spheres_μB": {"U": 1.59}}, "structure": {"cell": {"a": 12.112, "b": 8.076, "c": 5.878, "beta": 100.73}, "sites": [["Rb", "4i", 0.3315, 0, 0.6783], ["U", "2a", 0, 0, 0], ["Br", "8j", 0.1069, 0.2574, 0.7897], ["F", "4i", 0.1367, 0, 0.2723]], "relaxed_in": "r²SCAN+U (U = 1 eV on uranium)", "starting_structure": "a calculated one, made by putting other elements into a structure from the Materials Project or the Crystallography Open Database and relaxing it with the learned potential PET-OMat"}, "ground_state": {"method": "r²SCAN+U", "program": "dft", "energy_above_hull_meV_per_atom": 28, "band_gap_eV": 2.08, "band_gap_with_spin_orbit_eV": 1.88, "magnetic_order": "ferromagnetic", "kind_of_order_is_decided_in_this_method": false}, "notes_on_the_results": {"notes": ["Both edges belong to the majority spin.", "HSE06 with spin–orbit coupling isn't set up here for magnets. The change that the coupling makes in r²SCAN+U would leave a gap of 3.22 eV, but what it does to this partly filled shell there needn't hold in HSE06.", "The remaining notes are on the crystal's structure and ground state.", "The magnetic order is undecided, since the lowest states are too close to rank with confidence.", "The gap depends on the order: in r²SCAN+U and on the same k-points, another state, with opposed spins and no net moment, has a gap that is 0.05 eV wider."]}, "run_times": {"this_property": ["HSE06 single point with band energies, 2 runs (9 atoms, 36 k-points, bands at 4 k-points, spin-polarised): 3.0 to 3.5 min each on 16 vCPUs (Intel Xeon).", "PBEsol+U single point, 2 runs (9 atoms, 9 k-points, spin-polarised): 7 to 11 s each on 4 vCPUs.", "PBEsol+U search for the lowest filling of the orbitals (9 atoms, 9 k-points, spin-polarised, light settings): 24 s on 4 vCPUs (Intel Xeon).", "Together these used 1.8 vCPU-hours."]}}